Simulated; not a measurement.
{"formula": "C36H34O4", "space_group": "P-1", "property": "effective masses", "method": {"name": "r²SCAN+rVV10 without spin–orbit coupling or phonons, as the bare bands' conductivity masses, averaged over each edge's carriers at 300 K", "program": "The DFT code and BoltzTraP2 26.3.1"}, "notes": ["A carrier's mass is the harmonic mean over directions.", "The distance to the next band is the least at one k-point, among the states within 0.1 eV of the edge.", "Values are capped at 50 mₑ. A heavier mass is only rough, and the interpolation's noise can make it far too light.", "Coordinates of k are in the reciprocal axes of the conventional cell."], "caution": "Some of these results are doubtful; see the notes after them.", "structure": {"cell": {"a": 4.843, "b": 11.444, "c": 12.152, "alpha": 105.68, "beta": 97.46, "gamma": 91.61}, "sites": [["C", "2i", -0.0056, 0.2893, 0.4527], ["C", "2i", 0.0243, 0.8652, 0.207], ["C", "2i", 0.0421, 0.816, 0.5113], ["C", "2i", 0.0389, 0.4843, 0.8428], ["C", "2i", 0.0586, 0.0384, 0.8356], ["C", "2i", 0.1002, 0.6439, 0.1922], ["C", "2i", 0.1039, 0.2621, 0.8267], ["C", "2i", 0.1715, 0.4216, 0.1676], ["C", "2i", 0.196, 0.6917, 0.6367], ["C", "2i", 0.2275, 0.3785, 0.5067], ["C", "2i", 0.259, 0.9009, 0.565], ["C", "2i", 0.2698, 0.9095, 0.2862], ["C", "2i", 0.285, 0.912, 0.9514], ["C", "2i", 0.2825, 0.0209, 0.9187], ["C", "2i", 0.3259, 0.0284, 0.2876], ["C", "2i", 0.418, 0.7751, 0.689], ["C", "2i", 0.4511, 0.8821, 0.655], ["C", "2i", 0.4958, 0.8914, 0.0304], ["H", "2i", 0.071, 0.3302, 0.1472], ["H", "2i", 0.1037, 0.1712, 0.5594], ["H", "2i", 0.1145, 0.8439, 0.9149], ["H", "2i", 0.1695, 0.6101, 0.6645], ["H", "2i", 0.1475, 0.5057, 0.9317], ["H", "2i", 0.2004, 0.487, 0.788], ["H", "2i", 0.195, 0.6657, 0.2827], ["H", "2i", 0.2724, 0.6464, 0.1422], ["H", "2i", 0.1928, 0.2875, 0.9181], ["H", "2i", 0.279, 0.2677, 0.7788], ["H", "2i", 0.2477, 0.4534, 0.4654], ["H", "2i", 0.2852, 0.4439, 0.2553], ["H", "2i", 0.3263, 0.4198, 0.1092], ["H", "2i", 0.2837, 0.9824, 0.537], ["H", "2i", 0.3947, 0.8582, 0.3343], ["H", "2i", 0.4352, 0.2399, 0.2419], ["H", "2i", 0.4823, 0.808, 0.0554], ["O", "2i", 0.1262, 0.0599, 0.2135], ["O", "2i", 0.3921, 0.3757, 0.5909]], "relaxed_in": "r²SCAN+rVV10", "starting_structure": "a measured one from the Crystallography Open Database"}, "values": {"electron_mass_mₑ": 1.4, "electron_masses_by_direction_mₑ": {"at 32° from [111]": 0.64, "at 15° from b": 3.2, "at 25° from [10−1]": 4.5}, "electron_density_of_states_mass_mₑ": 1.9, "effective_density_of_conduction_states_at_300_K_per_cm3": 6.7e+19, "conduction_bottom_at": "zone-boundary point k = (0, 0, 0.5)", "distance_to_the_next_conduction_band_eV": 0.33, "hole_mass_mₑ": 5.0, "hole_masses_by_direction_mₑ": {"at 32° from [101]": 2.0, "at 15° from [10−1]": 14, "at 4° from the normal to the ac plane": "over 50"}, "hole_density_of_states_mass_mₑ": 7.3, "effective_density_of_valence_states_at_300_K_per_cm3": 5e+20, "valence_top_at": "near k = (0.33, 0.33, −0.56)", "distance_to_the_next_valence_band_eV": 0.55}, "ground_state": {"method": "r²SCAN+rVV10", "program": "dft", "energy_above_hull_meV_per_atom": 165, "magnetic_order": "none"}, "notes_on_the_results": {"notes": ["Holes, whose edge lies at a point near k = (0.33, 0.33, −0.56): 1.98 mₑ at 32° from [101], 13.8 at 15° from [10−1] and 56 at 4° from the normal to the ac plane, with a harmonic mean of 5.05. Their density-of-states mass, with all bands and valleys, is 7.33 mₑ. At the edge's own wavevector, the next band lies 0.78 eV lower. Among the states within 0.1 eV of the edge, that vertical distance falls to about 0.55 eV.", "The remaining notes are on the crystal's structure and ground state.", "Its volume ends 6% smaller than in the measured structure from which it began. The calculation leaves out thermal and zero-point expansion.", "In our tests on crystals of molecules, so narrow a gap in r²SCAN+rVV10 was typically 25 to 40% narrower than HSE06's, which may itself be too narrow."], "on_the_method": {"known_error": "We have no test on crystals of molecules or on bands as narrow as its holes', whose masses depend strongly on the functional, and whose real carriers often hop as small polarons."}}, "run_times": {"this_property": ["r²SCAN+rVV10 single point with band energies, 7 runs (74 atoms, 16 k-points): from 11 s (bands at 1 k-point) to 1.7 min (bands at 320 k-points) on 16 vCPUs (Intel Xeon), summing to 5.8 min.", "BoltzTraP2, band interpolation and Boltzmann transport (74 atoms, 3 bands, 601 irreducible k-points): 15 s on 4 vCPUs (Intel Xeon).", "Together these used 93 vCPU-minutes."]}}